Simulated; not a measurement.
{"formula": "MnRuAs", "space_group": "P-62m", "property": "Bader charges", "method": {"name": "r²SCAN, with Bader's analysis of the density", "program": "our DFT code", "known_error": "In our tests on over 100 crystals, our DFT code's and VASP's mean charges of an element differed by 0.01 e in the median, and by about 0.3 e at most, in perchlorates, where our DFT code's match a calculation with all the electrons."}, "notes": ["Sites are numbered by element in the order of the structure's list, and are given only where an element's atoms differ by 0.05 e or more.", "A Bader charge is not an oxidation state: in a salt it's usually smaller, and in an alloy it also counts how the atoms share the space.", "Our own script averages the atoms' charges, and gives any maximum of the density on a bond between two like atoms of a non-metal or metalloid to those atoms.", "Electrons between the atoms, as in an electride, count as an atom's unless the density has a maximum there.", "The remaining notes are on the crystal's structure and ground state.", "r²SCAN can give a metal moments that are too large, or that the real one lacks, and can choose the wrong order.", "r²SCAN's large moments on Mn made several metals' volumes over 5% too large in our tests."], "caution": "The crystal's structure or ground state is in some doubt; see the notes after the results.", "structure": {"cell": {"a": 6.517, "c": 3.611}, "sites": [["Mn", "3f", 0.4032, 0, 0], ["Ru", "3g", 0.743, 0, 0.5], ["As", "1a", 0, 0, 0], ["As", "2d", "1/3", "2/3", 0.5]], "relaxed_in": "r²SCAN", "starting_structure": "a measured one from the Crystallography Open Database"}, "values": {"mean_charges_e": {"Mn": 0.93, "Ru": -0.34, "As": -0.59}, "charges_of_unlike_sites_e": {"As1": -0.36, "As2": -0.71}, "mean_basin_volumes_Å3": {"Mn": 11.1, "Ru": 16.6, "As": 16.6}}, "ground_state": {"method": "r²SCAN", "program": "our DFT code", "energy_above_hull_meV_per_atom": 0, "magnetic_order": "ferromagnetic"}, "notes_on_the_results": {"notes": ["The remaining notes are on the crystal's structure and ground state.", "Learned potentials relaxed some other structures of this formula and put them higher, and DFT didn't calculate them, so one may still be lower."]}, "run_times": {"this_property": ["Our DFT code, r²SCAN single point with Bader charges (9 atoms, 896 k-points, spin-polarised): 1.7 min on 4 vCPUs (AMD EPYC)."]}}